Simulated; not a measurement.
{"formula": "V3O5F", "space_group": "Pmn2_1", "property": "a calculation that gave no result", "of": {"calculation": "magnetocrystalline anisotropy", "settings": {"functional": "r2SCAN", "self-consistent": false}}, "method": {"name": "magnetocrystalline anisotropy, for the crystal as relaxed in r²SCAN+U (U = 1 eV on V)", "program": "dft"}, "notes": ["The remaining notes are on the crystal's structure and ground state.", "In our tests on oxides, the gap in r²SCAN with a U missed measured ones by 0.5 eV on average, and was about as often too wide as too narrow.", "r²SCAN+U can choose the wrong magnetic order, or give one to a crystal that really has none."], "structure": {"cell": {"a": 2.986, "b": 4.541, "c": 13.613}, "sites": [["V", "2a", 0, 0.2031, 0], ["V", "2a", 0, 0.2118, 0.3139], ["V", "2a", 0, 0.2915, 0.6569], ["O", "2a", 0, 0.5162, 0.2242], ["O", "2a", 0, 0.5741, 0.5506], ["O", "2a", 0, 0.9275, 0.0883], ["O", "2a", 0, 0.9543, 0.4208], ["O", "2a", 0, 0.9727, 0.7559], ["F", "2a", 0, 0.5593, 0.8863]], "relaxed_in": "r²SCAN+U (U = 1 eV on V)", "starting_structure": "a calculated one from the Materials Project"}, "ground_state": {"method": "r²SCAN+U", "program": "dft", "energy_above_hull_meV_per_atom": 0, "magnetic_order": "ferromagnetic"}, "notes_on_the_results": {"notes": ["The anisotropy is not settled, since the spins' response to spin–orbit coupling comes out unstable. An unstable response may be the method's fault, or the calculated collinear order may be no minimum."]}, "run_times": {"this_calculation": ["r²SCAN single point with force-theorem magnetic anisotropy, stopped by an error, 3 runs (18 atoms, 72 k-points, spin-polarised): 68 s to 3.1 min each on 16 vCPUs (AMD EPYC), summing to 6.2 min."]}}